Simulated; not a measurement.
{"formula": "C6H8GdNO9S", "space_group": "P-1", "property": "Mössbauer parameters", "of": {"nucleus": "155Gd"}, "method": {"name": "r²SCAN+rVV10", "program": "dft", "known_error": "In our tests its isomer shifts missed 17 measured ones by 0.02 mm/s on average, of a range of 0.7."}, "notes": ["The parameters are for atoms at rest. Velocities are for the γ ray of 86.5 keV. The coupling is eQVzz, for the ground level's tabulated quadrupole moment Q of +1270 mb (Stone, IAEA, INDC(NDS)-0833, 2021).", "The isomer shift is against a source in SmPd₃, from the density at the nucleus by a straight line that is fitted to the measured shifts of 17 sites. Thirteen of those sites are in closely related silicides, and none is in an oxide. In our tests on three metals, Vzz was 0.4 to 1.6 times the measured one.", "Spin–orbit coupling is left out, which can move the gradients at and beside Gd. In our tests it moved some heavy elements' by next to nothing, and Bi's in Bi₂Se₃ by over half.", "The gradients are those of the magnetic state, whose order, uneven filling of the orbitals or slight distortion can give a site a gradient or an asymmetry that the structure's symmetry forbids.", "The remaining notes are on the crystal's structure and ground state.", "The gap in r²SCAN+rVV10 is typically 20 to 30% too narrow, by our tests.", "r²SCAN+rVV10 can choose the wrong magnetic order, or give one to a crystal that really has none."], "caution": "The crystal's structure or ground state is in some doubt; see the notes after the results.", "structure": {"cell": {"a": 6.824, "b": 8.711, "c": 9.697, "alpha": 92.72, "beta": 103.52, "gamma": 98.32}, "sites": [["N", "2i", 0.2054, 0.239, 0.0323], ["H", "2i", 0.0323, 0.6735, 0.4636], ["H", "2i", 0.1551, 0.3182, 0.2224], ["H", "2i", 0.1829, 0.4206, 0.5494], ["H", "2i", 0.2277, 0.7393, 0.8704], ["H", "2i", 0.3589, 0.2681, 0.0771], ["H", "2i", 0.3652, 0.8522, 0.1209], ["H", "2i", 0.3792, 0.6203, 0.3633], ["H", "2i", 0.4896, 0.4434, 0.732], ["Gd", "2i", 0.3, 0.1091, 0.5955], ["C", "2i", 0.0736, 0.8575, 0.1631], ["C", "2i", 0.0799, 0.2701, 0.1149], ["C", "2i", 0.1273, 0.7627, 0.9371], ["C", "2i", 0.1433, 0.1741, 0.8937], ["C", "2i", 0.1629, 0.924, 0.3108], ["C", "2i", 0.2019, 0.8262, 0.0775], ["O", "2i", 0.0512, 0.9805, 0.3821], ["O", "2i", 0.1133, 0.3193, 0.5667], ["O", "2i", 0.2639, 0.6096, 0.5131], ["O", "2i", 0.2803, 0.1509, 0.832], ["O", "2i", 0.3118, 0.8526, 0.657], ["O", "2i", 0.3501, 0.9279, 0.3672], ["O", "2i", 0.3976, 0.2433, 0.4049], ["O", "2i", 0.4373, 0.6312, 0.7638], ["O", "2i", 0.4649, 0.6515, 0.2983], ["S", "2i", 0.4053, 0.7139, 0.6332]], "relaxed_in": "r²SCAN+rVV10", "starting_structure": "a measured one from the Crystallography Open Database"}, "values": {"sites": {"Gd": {"isomer_shift_mm_per_s": 0.61, "quadrupole_coupling_mm_per_s": -2.45, "Vzz_1e21_V_per_m2": -5.56, "asymmetry": 0.74, "Vzz_axis": "towards a neighbouring O"}}}, "ground_state": {"method": "r²SCAN+rVV10", "program": "dft", "energy_above_hull_meV_per_atom": 99, "magnetic_order": "ferromagnetic", "kind_of_order_is_decided_in_this_method": false}, "notes_on_the_results": {"notes": ["No hyperfine field is given, since in our tests at Eu and Gd its contact part was 3 to 8 times the whole measured field.", "The remaining notes are on the crystal's structure and ground state.", "The magnetic order is undecided, since the lowest states are too close to rank with confidence."]}, "run_times": {"this_property": ["r²SCAN+rVV10 single point with electric field gradients (52 atoms, 72 k-points, spin-polarised): 2.0 min on 16 vCPUs (AMD EPYC)."]}}